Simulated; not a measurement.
{"formula": "PbPdF4", "space_group": "I4/mcm", "property": "orbital make-up of the electronic states", "method": {"name": "r²SCAN, with Löwdin's projections of the states", "program": "our DFT code", "known_error": "In our tests on 61 crystals, our DFT code and VASP agreed within 0.05 eV on a centre and 1 point on a share nine times in ten, but another choice of orbitals often changes a share by 10 to 60% of itself, and typically moves a centre by 0.1 eV, or by 0.3 for an early metal's d and 0.7 for a metal's p."}, "notes": ["Our DFT code projects the states on free atoms' orbitals, made orthogonal by Löwdin's method, and our own script averages over energy, so counts and shares are approximate.", "A shell's centre is the mean energy of the middle 80% of its filled states, over all its element's atoms, and its marks are the means around their 10% and 90% points. Its count includes its share of the bonds, so a formally empty shell has one too.", "What a shell has below the lowest energy that is counted, as in the 2s bands of N, O and F, is left out, so its count can be short.", "Energies are from the valence-band top, and states are counted down to −12 eV, or −17 for Pb 6s. A shell may have gaps between its marks, so its centre is a mean and needn't be a level. Weight in a distant band can pull a mark far out, and the centre too.", "The shares of the highest filled and the lowest empty state are means over any states that are degenerate with them. Those within 0.3 eV can differ, since a flatter band nearby can outweigh that state.", "The rest of the states lies in shells that aren't named, such as most elements' outer s, or in no orbital, as between the atoms. Most metals' empty p shells aren't projected on, so their neighbours' counts and shares take in part of that weight.", "These states are calculated without spin–orbit coupling, which would split Pb 6p.", "The remaining notes are on the crystal's structure and ground state.", "Without spin–orbit coupling, the gap in r²SCAN of a compound of Pb, Bi or Po can be far wider than the real one, as it is in PbTe and Bi₂Te₃.", "With spin–orbit coupling a gap in r²SCAN is usually too narrow, so it needn't be nearer the real one than the gap without."], "structure": {"cell": {"a": 5.897, "c": 10.783}, "sites": [["Pb", "4a", 0, 0, 0.25], ["Pd", "4d", 0, 0.5, 0], ["F", "16l", 0.1686, 0.6686, 0.1301]], "relaxed_in": "r²SCAN", "starting_structure": "a calculated one from the Materials Project"}, "values": {"filled_shells": {"Pb 6s": {"electrons_per_atom": 1.9, "centre_eV": -5.64, "lower_mark_eV": -7.9, "upper_mark_eV": -2.0}, "Pb 6p": {"electrons_per_atom": 0.6, "centre_eV": -4.98, "lower_mark_eV": -6.2, "upper_mark_eV": -1.9}, "Pd 4d": {"electrons_per_atom": 8.4, "centre_eV": -1.28, "lower_mark_eV": -5.5, "upper_mark_eV": -0.2}, "F 2p": {"electrons_per_atom": 5.6, "centre_eV": -4.43, "lower_mark_eV": -6.1, "upper_mark_eV": -2.4}}, "shares_within_0.3_eV_of_the_valence_band_top_percent": {"Pd 4d": 77, "F 2p": 15, "Pb 6s": 1, "Pb 6p": 1, "the rest": 7}, "shares_within_0.3_eV_of_the_conduction_band_bottom_percent": {"Pd 4d": 63, "F 2p": 24, "Pb 6p": 7, "the rest": 7}, "shares_of_the_highest_filled_state_percent": {"Pd 4d": 51, "F 2p": 36, "Pb 6s": 11, "the rest": 1}, "shares_of_the_lowest_empty_state_percent": {"Pd 4d": 64, "F 2p": 20, "Pb 6p": 9, "the rest": 8}}, "ground_state": {"method": "r²SCAN", "program": "our DFT code", "energy_above_hull_meV_per_atom": 0, "magnetic_order": "none"}, "run_times": {"this_property": ["Our DFT code, r²SCAN single point with density of states (12 atoms, 5×5×5 k-mesh, 11×11×11 k-mesh for the density of states): 12 s on 16 vCPUs (AMD EPYC)."]}}